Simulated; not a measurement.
{"formula": "CH3LaO7S", "space_group": "P4_3", "property": "electric field gradients and quadrupole couplings", "method": {"name": "r²SCAN+rVV10", "program": "dft", "known_error": "In our tests on 74 crystals, 83 quadrupole couplings of various elements lay typically 10% from the measured ones, and within 25% four times in five, though small ones can be far off."}, "notes": ["The gradients are for atoms at rest. Vzz is the tensor's principal value of largest size. A coupling is the size of eQVzz/h, for the isotope's tabulated quadrupole moment Q (Stone, IAEA, INDC(NDS)-0833, 2021). A site's number counts its element's sites in the structure's order.", "Our tests had no ²H. Where water or a CH₃, NH₃ or NH₄ group turns, a measured coupling is an average, and can be far smaller.", "The remaining notes are on the crystal's structure and ground state.", "The gap in r²SCAN+rVV10 is typically 20 to 30% too narrow, by our tests."], "caution": "Some of these results are doubtful; see the notes after them.", "structure": {"cell": {"a": 6.938, "c": 11.735}, "sites": [["La", "4a", 0.104, 0.3474, 0], ["H", "4a", -0.0042, 0.8268, 0.9583], ["H", "4a", 0.1768, 0.589, 0.7733], ["H", "4a", 0.3738, 0.5299, 0.8225], ["C", "4a", 0.0829, 0.8363, 0.0361], ["S", "4a", 0.2605, 0.3828, 0.3101], ["O", "4a", 0.0011, 0.8656, 0.3211], ["O", "4a", 0.1348, 0.4685, 0.3971], ["O", "4a", 0.1445, 0.3124, 0.2129], ["O", "4a", 0.1275, 0.6854, 0.0888], ["O", "4a", 0.2161, 0.6369, 0.6096], ["O", "4a", 0.24, 0.5548, 0.8443], ["O", "4a", 0.399, 0.5326, 0.2713]], "relaxed_in": "r²SCAN+rVV10", "starting_structure": "a measured one from the Crystallography Open Database"}, "values": {"sites": {"La": {"Vzz_1e21_V_per_m2": -9.27, "asymmetry": 0.46, "Vzz_axis": "at 38° to its shortest bond (to O)", "isotope": "139La", "quadrupole_coupling_size_MHz": 46.2, "highest_NQR_line_MHz": 9.67}, "H1": {"Vzz_1e21_V_per_m2": 2.58, "asymmetry": 0.04, "isotope": "2H", "quadrupole_coupling_size_MHz": 0.178, "highest_NQR_line_MHz": 0.135}, "H2": {"Vzz_1e21_V_per_m2": 3.9, "asymmetry": 0.1, "isotope": "2H", "quadrupole_coupling_size_MHz": 0.269, "highest_NQR_line_MHz": 0.209}, "H3": {"Vzz_1e21_V_per_m2": 3.48, "asymmetry": 0.13, "isotope": "2H", "quadrupole_coupling_size_MHz": 0.241, "highest_NQR_line_MHz": 0.188}, "C": {"Vzz_1e21_V_per_m2": 4.51, "asymmetry": 0.56}, "S": {"Vzz_1e21_V_per_m2": -0.55, "asymmetry": 1.0, "isotope": "33S", "quadrupole_coupling_size_MHz": 0.917, "highest_NQR_line_MHz": 0.53}, "O1": {"Vzz_1e21_V_per_m2": -10.6, "asymmetry": 0.71, "isotope": "17O", "quadrupole_coupling_size_MHz": 6.57, "highest_NQR_line_MHz": 1.82}, "O2": {"Vzz_1e21_V_per_m2": 13.6, "asymmetry": 0.07, "isotope": "17O", "quadrupole_coupling_size_MHz": 8.43, "highest_NQR_line_MHz": 2.53}, "O3": {"Vzz_1e21_V_per_m2": 13.3, "asymmetry": 0.05, "isotope": "17O", "quadrupole_coupling_size_MHz": 8.21, "highest_NQR_line_MHz": 2.46}, "O4": {"Vzz_1e21_V_per_m2": -11.0, "asymmetry": 0.57, "isotope": "17O", "quadrupole_coupling_size_MHz": 6.79, "highest_NQR_line_MHz": 1.93}, "O5": {"Vzz_1e21_V_per_m2": 13.4, "asymmetry": 0.09, "isotope": "17O", "quadrupole_coupling_size_MHz": 8.27, "highest_NQR_line_MHz": 2.48}, "O6": {"Vzz_1e21_V_per_m2": -13.4, "asymmetry": 0.77, "isotope": "17O", "quadrupole_coupling_size_MHz": 8.27, "highest_NQR_line_MHz": 2.27}, "O7": {"Vzz_1e21_V_per_m2": 13.5, "asymmetry": 0.22, "isotope": "17O", "quadrupole_coupling_size_MHz": 8.35, "highest_NQR_line_MHz": 2.48}}}, "ground_state": {"method": "r²SCAN+rVV10", "program": "dft", "energy_above_hull_meV_per_atom": 29, "magnetic_order": "none"}, "notes_on_the_results": {"notes": ["Where the asymmetry is near 1, Vzz's sign and axis say little."]}, "run_times": {"this_property": ["r²SCAN+rVV10 single point with electric field gradients (52 atoms, 64 k-points): 31 s on 16 vCPUs (AMD EPYC)."]}}